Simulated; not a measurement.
{"formula": "Na2TlMnF8", "space_group": "C2/m", "property": "refractive index and optical absorption", "method": {"name": "r²SCAN+U by independent particles, moved to HSE06's gap, without excitons, local fields, phonons or spin–orbit coupling", "program": "dft", "known_error": "We have no test on magnets, and in our tests on 54 other crystals with direct gaps over 1.2 eV, it missed the refractive index measured below the gap by 3% on average."}, "notes": ["In a magnet one shift for all transitions is crude, and those within an ion's own shell, which colour many such crystals, are missing. If p, d or f levels of Tl form a band edge, spin–orbit coupling mixes them, which can brighten a weak or forbidden transition, though not one that parity forbids, and can shrink the spread between polarisations.", "The onsets share the error of HSE06's gap. In our tests on 44 magnetic insulators of 3d metals, HSE06 missed the measured gap, mostly an edge of absorption, by 0.7 eV on average, and was usually too wide.", "The remaining notes are on the crystal's structure and ground state.", "In our tests on five chlorides and bromides, the gap in r²SCAN with a U was up to 1.5 eV too narrow. We have tested no fluoride, whose gap may be several eV too narrow.", "r²SCAN+U can choose the wrong magnetic order, or give one to a crystal that really has none."], "caution": "Some of these results are doubtful; see the notes after them.", "values": {"refractive_index_at_long_wavelengths": 1.5, "electronic_permittivity": 2.26, "refractive_index_at_589_nm": 1.52, "refractive_index_at_589_nm_by_polarisation": {"at 15° from a": 1.45, "at 17° from c": 1.53, "along b": 1.58}, "birefringence_at_long_wavelengths": 0.121, "birefringence_at_589_nm": 0.129, "abbe_number": 46, "onset_of_direct_absorption_at_1_per_μm_eV": 5.93, "onset_above_band_gap_eV": 2.23, "onset_of_direct_absorption_at_10_per_μm_eV": 6.22, "direct_absorption_at_589_nm_per_μm": 0, "efficiency_of_an_ideal_solar_cell_0.5_μm_thick_by_direct_absorption_percent": 0.1}, "structure": {"cell": {"a": 7.158, "b": 6.891, "c": 6.762, "beta": 91.44}, "sites": [["Na", "4i", 0.498, 0, 0.7373], ["Tl", "2a", 0, 0, 0], ["Mn", "2c", 0, 0, 0.5], ["F", "4g", 0, 0.3003, 0], ["F", "4h", 0, 0.2638, 0.5], ["F", "4i", 0.1796, 0, 0.7226], ["F", "4i", 0.1873, 0, 0.2652]], "relaxed_in": "r²SCAN+U (U = 1.7 eV on Mn)", "starting_structure": "a calculated one from the Alexandria database"}, "ground_state": {"method": "r²SCAN+U", "program": "dft", "energy_above_hull_meV_per_atom": 29, "magnetic_order": "ferromagnetic", "kind_of_order_is_decided_in_this_method": false}, "notes_on_the_results": {"notes": ["Every transition is moved up by 1.60 eV, which makes the least direct gap 3.70 eV, as in HSE06. That is also its band gap.", "The transition across r²SCAN+U's least direct gap, at Γ, is forbidden or nearly so: its Kane energy 2|p|²/m is under 0.01 eV. The first transition at that point whose mean Kane energy is 1 eV or more lies 2.48 eV higher.", "Direct absorption that is under 1 per μm, but can still matter in a thick piece, begins at the least direct gap of 3.70 eV.", "Some polarisation reaches 1 per μm at 5.29 eV, but from 5.43 to 5.63 eV none does, and only at 5.98 eV do they all. The first polarisation lies along b and the last at 5° from a, 90° apart. In between, the strongest absorption falls back to 0.33 per μm, at 5.79 eV.", "Up to 11 eV, the mean ε₂, smoothed by 0.1 eV, has peaks of 2.0 at 7.6 eV, 2.4 at 8.5 eV and 1.1 at 10.4 eV.", "A weaker band lies below the main absorption, and the onset at 1 per μm may be either's.", "The remaining notes are on the crystal's structure and ground state.", "The magnetic order is undecided, since the lowest states are too close to rank with confidence.", "The gap depends on the order: in r²SCAN+U and on the same k-points, another state, with opposed spins and no net moment, has a gap that is 0.12 eV wider."]}, "run_times": {"this_property": ["HSE06 single point with band energies (12 atoms, 45 k-points, bands at 6 k-points, spin-polarised): 19 s on 16 vCPUs (AMD EPYC).", "r²SCAN+U single point with independent-particle optics (12 atoms, 256 k-points, 95 bands, k·p interpolation between the k-points, spin-polarised): 28 s on 16 vCPUs (AMD EPYC).", "r²SCAN+U single point with independent-particle optics (12 atoms, 256 k-points, 1 k-point for the optics, 23 empty bands, spin-polarised): 18 s on 16 vCPUs (AMD EPYC).", "Together these used 17 vCPU-minutes."]}}